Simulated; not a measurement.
{"formula": "BaRuIrB2", "space_group": "I-4m2", "property": "Mössbauer parameters", "of": {"nucleus": "99Ru"}, "method": {"name": "r²SCAN", "program": "dft", "known_error": "In our tests its isomer shifts missed 11 measured ones by 0.06 mm/s on average, of a range of 1.9."}, "notes": ["The parameters are for atoms at rest. Velocities are for the γ ray of 89.4 keV. The coupling is eQVzz, for the excited level's tabulated quadrupole moment Q of +231 mb (Stone, IAEA, INDC(NDS)-0833, 2021).", "The isomer shift is against Ru metal, from the density at the nucleus by a straight line that is fitted to the measured shifts of 11 sites. Four of those are complex ions, which we calculated in salts of our own choice. We haven't compared this nucleus's calculated couplings with measured ones.", "Spin–orbit coupling is left out, which can move the gradients at and beside Ir. In our tests it moved some heavy elements' by next to nothing, and Bi's in Bi₂Se₃ by over half."], "values": {"sites": {"Ru": {"isomer_shift_mm_per_s": -0.21, "quadrupole_coupling_mm_per_s": 0.94, "Vzz_1e21_V_per_m2": 12.2, "asymmetry": 0, "Vzz_axis": "along c"}}}, "structure": {"cell": {"a": 4.006, "c": 11.219}, "sites": [["Ba", "2a", 0, 0, 0], ["Ru", "2c", 0, 0.5, 0.25], ["Ir", "2d", 0, 0.5, 0.75], ["B", "4e", 0, 0, 0.3063]], "relaxed_in": "r²SCAN", "starting_structure": "a calculated one from the Open Quantum Materials Database"}, "ground_state": {"method": "r²SCAN", "program": "dft", "energy_above_hull_meV_per_atom": 0, "magnetic_order": "none"}, "notes_on_the_results": {"notes": ["By Löwdin's projections, Ru's d orbitals hold 7.29 electrons, and dxy + dx²−y² − (dxz + dyz)/2 − dz² is −0.40, with z along the axis of Vzz. These counts move charge from anions to cations, so they compare only between sites with like neighbours, and to about 0.03 electron. A positive imbalance makes Vzz more positive, but uneven p orbitals, which aren't counted, often outweigh it."]}, "run_times": {"this_property": ["r²SCAN single point with electric field gradients, 2 runs (5 atoms): 23 s (2,048 k-points) and 39 s (4,608 k-points) on 4 vCPUs (AMD EPYC).", "r²SCAN single point (5 atoms, 972 k-points): 12 s on 4 vCPUs (AMD EPYC).", "Together these used 4.9 vCPU-minutes."]}}